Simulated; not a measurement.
{"formula": "Mg4PtSi2", "space_group": "R-3m", "property": "relaxed structure and formation energy", "method": {"name": "r²SCAN", "program": "dft", "known_error": "On alloys and other crystals with few anions or none in our tests, it missed measured formation enthalpies by 0.05 eV per atom and volumes by 1.5% on average. Its competing phases and elements may have used any of our builds. Put on one zero, their energies agreed within 0.13 meV per atom in nine of ten, but about one magnetic run in fifty ended in another state."}, "notes": ["A learned potential took the relaxation's first steps, and DFT finished it. No distortion of lower symmetry was looked for, except any that an order of spins or orbitals brings, so the crystal may be unstable against one.", "The values with spin–orbit coupling rest on a further run, with no atom moved. All the others leave it out.", "The hull is built from a list of measured and predicted phases of these elements, in the same method. Most of those were relaxed by a learned potential and then loosely by DFT, which in a few left the potential's cell as it was.", "In our tests the cohesive energies of 22 transition metals missed by 0.4 eV per atom on average, and a compound carries its elements' errors in proportion.", "The states at the Fermi level are averaged over about 0.1 eV.", "A label such as Mg1 counts that element's sites, in the structure's order.", "The formation energy is relative to hcp Mg, fcc Pt and diamond Si.", "Our list of phases has no other structure of this formula, so none was compared."], "structure": {"cell": {"a": 4.397, "c": 25.255}, "sites": [["Mg", "6c", 0, 0, 0.2023], ["Mg", "6c", 0, 0, 0.3769], ["Pt", "3a", 0, 0, 0], ["Si", "6c", 0, 0, 0.0938]], "relaxed_in": "r²SCAN", "before_relaxation": {"source": "a calculated one from the Alexandria database", "space_group": "R-3m", "cell": {"a": 4.421, "c": 25.386}, "sites": [["Mg", "6c", 0, 0, 0.2025], ["Mg", "6c", 0, 0, 0.3767], ["Pt", "3a", 0, 0, 0], ["Si", "6c", 0, 0, 0.094]]}}, "values": {"formation_energy_eV_per_atom": -0.36, "energy_above_hull_meV_per_atom": 106, "cohesive_energy_eV_per_atom": 3.48, "band_gap_eV": 0.0, "states_at_fermi_level_per_eV_per_atom": 0.38, "unenhanced_sommerfeld_coefficient_mJ_per_K2_per_mol_of_atoms": 0.89, "density_g_per_cm3": 4.1, "volume_Å3_per_atom": 20.14, "magnetic_order": "none", "formation_energy_with_spin_orbit_eV_per_atom": -0.351, "band_gap_with_spin_orbit_eV": 0.0, "states_at_fermi_level_with_spin_orbit_per_eV_per_atom": 0.38, "dimensions_of_bonding": 3, "is_polar": false, "nearest_neighbours_Å": {"Pt–Si": 2.37, "Mg–Si": 2.71, "Mg–Pt": 2.77}, "neighbours": {"Mg1": "4 Si (3 at 2.71 and 1 at 2.74 Å) and 6 Mg (3 at 3.11 and 3 at 3.36 Å)", "Mg2": "3 Pt at 2.77 Å, 3 Si at 2.84 Å and 6 Mg at 3.36 Å", "Pt": "2 Si at 2.37 Å (180° apart) and 6 Mg at 2.77 Å", "Si": "1 Pt at 2.37 Å and 7 Mg (3 at 2.71, 1 at 2.74 and 3 at 2.84 Å)"}, "lowest_mixture_of_other_formulas": [{"formula": "Mg2PtSi", "space_group": "P6_3/mmc", "share_of_atoms": 0.571, "formation_energy_eV_per_atom": -0.663, "structure_is_from": "the Materials Project"}, {"formula": "Mg2Si", "space_group": "Fm-3m", "share_of_atoms": 0.429, "formation_energy_eV_per_atom": -0.204, "structure_is_from": "the Materials Project"}], "energy_above_that_mixture_meV_per_atom": 106}, "notes_on_the_results": {"notes": ["No lower state came from starting with parallel or opposed spins."]}, "run_times": {"relaxation_and_ground_state": ["The learned potential PET-MAD, first guess at the structure, which DFT may not use (7 atoms): 16 s on 4 vCPUs (AMD EPYC).", "r²SCAN single point, 8 runs: from 7 s (7 atoms, 256 k-points, light settings) to 16 s (14 atoms, 128 k-points, spin-polarised, light settings) on 4 vCPUs, summing to 82 s.", "r²SCAN single point, 2 runs (14 atoms, 128 k-points, spin-polarised, light settings): 7 to 11 s each on 16 vCPUs (AMD EPYC).", "r²SCAN relaxation (7 atoms, 338 k-points, 6 steps): 11 s on 4 vCPUs (AMD EPYC).", "r²SCAN single point with band energies (7 atoms, 392 k-points, bands at 180 k-points): 14 s on 4 vCPUs (AMD EPYC).", "r²SCAN single point with density of states (7 atoms, 196 k-points, 1,568-point k-mesh for the density of states): 9 s on 4 vCPUs (AMD EPYC).", "r²SCAN+SOC single point with density of states (7 atoms, 196 k-points, 1,568-point k-mesh for the density of states): 22 s on 16 vCPUs (Intel Xeon).", "Together these used 19 vCPU-minutes."]}}